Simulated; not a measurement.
{"formula": "Ca2HfZrN4", "space_group": "P2/m", "property": "electric field gradients and quadrupole couplings", "method": {"name": "r²SCAN", "program": "dft", "known_error": "In our tests on 74 crystals, 83 quadrupole couplings of various elements lay typically 10% from the measured ones, and within 25% four times in five, though small ones can be far off."}, "notes": ["The gradients are for atoms at rest. Vzz is the tensor's principal value of largest size. A coupling is the size of eQVzz/h, for the isotope's tabulated quadrupole moment Q (Stone, IAEA, INDC(NDS)-0833, 2021). A site's number counts its element's sites in the structure's order.", "Spin–orbit coupling is left out, which can move the gradients at and beside Hf. In our tests it moved some heavy elements' by next to nothing, and Bi's in Bi₂Se₃ by over half."], "values": {"sites": {"Ca1": {"Vzz_1e21_V_per_m2": -2.38, "asymmetry": 0.02, "isotope": "43Ca", "quadrupole_coupling_size_MHz": 2.34, "highest_NQR_line_MHz": 0.502}, "Ca2": {"Vzz_1e21_V_per_m2": -2.25, "asymmetry": 0.01, "isotope": "43Ca", "quadrupole_coupling_size_MHz": 2.22, "highest_NQR_line_MHz": 0.475}, "Hf": {"Vzz_1e21_V_per_m2": 6.72, "asymmetry": 0.08, "isotope": "177Hf", "quadrupole_coupling_size_MHz": 548, "highest_NQR_line_MHz": 117}, "Zr": {"Vzz_1e21_V_per_m2": 3.18, "asymmetry": 0.09, "isotope": "91Zr", "quadrupole_coupling_size_MHz": 13.5, "highest_NQR_line_MHz": 4.06}, "N1": {"Vzz_1e21_V_per_m2": -0.23, "asymmetry": 0.43, "Vzz_axis": "at 75° to its shortest bond (to Hf)", "isotope": "14N", "quadrupole_coupling_size_MHz": 0.115, "highest_NQR_line_MHz": 0.099}, "N2": {"Vzz_1e21_V_per_m2": 0.28, "asymmetry": 0.77, "Vzz_axis": "along c", "isotope": "14N", "quadrupole_coupling_size_MHz": 0.139, "highest_NQR_line_MHz": 0.131}}}, "structure": {"cell": {"a": 5.706, "b": 3.294, "c": 5.904, "beta": 108.8}, "sites": [["Ca", "1a", 0, 0, 0], ["Ca", "1e", 0.5, 0.5, 0], ["Hf", "1f", 0, 0.5, 0.5], ["Zr", "1g", 0.5, 0, 0.5], ["N", "2m", 0.236, 0, 0.7137], ["N", "2n", 0.26, 0.5, 0.2859]], "relaxed_in": "r²SCAN", "starting_structure": "a calculated one from the Alexandria database"}, "ground_state": {"method": "r²SCAN", "program": "dft", "energy_above_hull_meV_per_atom": 1, "magnetic_order": "none"}, "notes_on_the_results": {"notes": ["By Löwdin's projections, N1's p orbital along the axis of Vzz holds 1.44 electrons, and the two across it 1.44 each on average; N2's p orbital along the axis of Vzz holds 1.43 electrons, and the two across it 1.44 each on average. These counts move charge from anions to cations, so they compare only between sites with like neighbours, and to about 0.03 electron. In our tests an imbalance of under 0.2 electron followed the gradient poorly.", "The remaining notes are on the crystal's structure and ground state.", "At its size, the gap in r²SCAN is typically 20 to 40% too narrow, by our tests, and can be under half the real one."]}, "run_times": {"this_property": ["r²SCAN single point with electric field gradients (8 atoms, 384 k-points): 12 s on 4 vCPUs (AMD EPYC).", "r²SCAN single point (8 atoms, 384 k-points): 16 s on 4 vCPUs (AMD EPYC).", "Together these used 1.9 vCPU-minutes."]}}